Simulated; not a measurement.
{"formula": "UAu2", "space_group": "P6/mmm", "property": "optical response and colour of a metal", "method": {"name": "r²SCAN", "program": "dft", "known_error": "In our tests on 21 metals, its reflectance near 633 nm missed the measured one by 4 percentage points in the median, but by 19 to 28 in copper, TiN and AuAl₂, and in an earlier test by 38 in VN."}, "notes": ["The spectrum is that of independent particles, without local fields or spin–orbit coupling. The free electrons' damping isn't calculated, but taken as 0.1 eV. The transitions between bands are smeared by 0.1 eV, and their lifetimes, which would smooth peaks and dips, are left out.", "A reflectance is a flat surface's at normal incidence, and the colour is that of its mirror reflection in daylight. They and ε are means over polarisations. The film is free-standing and has that mean ε, and the sunlight is AM1.5G. The sphere is far smaller than the wavelength, and a value for a range is a mean over photon energy.", "The lowest plasmon is taken as the first energy at which ε₁ rises through zero with an ε₂ under 2, or under 5 if that zero is sharp. The strongest peak of energy loss can lie far higher. Over 8 eV ε₁ often grazes zero, so the plasmon can be many eV wide, and another zero could have counted. Its energy hasn't been tested against measurement.", "The remaining notes are on the crystal's structure and ground state.", "A measured crystal that otherwise matches it is reported with a distortion to a lower symmetry, which the calculated one lacks.", "A partly filled 5f shell has several states in r²SCAN, and a calculation can end in one that is up to 0.1 eV per atom above the lowest, with another gap and another ranking of the magnetic orders. In our tests, r²SCAN's volumes for metals with moments on uranium ran from 4% too small to 7% too large.", "DFT can miss strong correlation in the 5f bands of uranium, so the real states at the Fermi level may be quite different.", "r²SCAN can give a metal moments that are too large, or that the real one lacks, and can choose the wrong order."], "caution": "The crystal's structure or ground state is in some doubt; see the notes after the results.", "values": {"unscreened_plasma_energy_of_free_electrons_eV": 2.85, "polarisation_of_plasmon_and_onset": "along c", "lowest_plasmon_eV": 13.41, "interband_onset_eV": null, "reflectance_percent": {"450 nm": 53, "550 nm": 53, "633 nm": 56, "650 nm": 57}, "permittivity_at_633_nm": {"ε1": -0.79, "ε2": 20}, "interband_ε2": {"0.5 eV": 54, "0.75 eV": 60, "1 eV": 51, "1.25 eV": 40, "1.5 eV": 30, "2 eV": 20, "3 eV": 13, "5 eV": 7.3}, "plasmonic_quality_−ε1/ε2_at_633_nm": 0.04, "colour_CIELAB": {"L*": 78, "a*": 1, "b*": 1, "C*": 2}, "sunlight_absorbed_by_an_opaque_piece_percent": 41, "daylight_through_a_10_nm_film_percent": 22, "width_of_hyperbolic_range_eV": null, "absorption_of_a_small_sphere_in_water_um2_per_um3": {"400 to 700 nm": 16, "700 to 1350 nm": 4.3}, "mean_interband_ε2_from_800_to_2500_nm": 48}, "structure": {"cell": {"a": 4.795, "c": 3.152}, "sites": [["U", "1a", 0, 0, 0], ["Au", "2d", "1/3", "2/3", 0.5]], "relaxed_in": "r²SCAN", "starting_structure": "a measured one from the Crystallography Open Database"}, "ground_state": {"method": "r²SCAN", "program": "dft", "energy_above_hull_meV_per_atom": 0, "magnetic_order": "antiferromagnetic"}, "notes_on_the_results": {"notes": ["The free electrons' plasma energy is 2.85 eV (2.4 across c and 3.5 along c). The plasmon is given for light polarised along c, where the crystal conducts best. That polarisation's ε₁ first rises through zero at 0.83 eV, but with an ε₂ of 44 that is too damped to count as a plasmon. The lowest zero that is sharp, or has little loss, is the plasmon at 13.41 eV.", "Up to 8 eV, the mean ε₂ of the transitions between bands has a local peak of 9.1 at 5.6 eV. For light polarised along c, the ε₂ of the transitions between bands is already over 1 at 0.3 eV, the lowest energy that is looked at, so no onset is given. A clear window, in which it stays under 1 just above the plasmon, is looked for only where the plasmon lies under 5 eV.", "At 633 nm, by axis, ε is −5.0 + 18i across c and 7.7 + 24i along c. Depending on the polarisation, the reflectance runs from 53 to 59%, a contrast of 6 points.", "The absorption of a small sphere of it in water has no strong, clear peak between 0.5 and 5 eV, but rises to 59 μm² per μm³ by 5 eV. The sphere's plasmon needs ε₁ near −3.5 and a small ε₂.", "From 2.96 eV to 6.00 eV, ε₁ is negative for one polarisation and positive for another, and that is the widest of several such stretches. But to count as hyperbolic it has to be larger in size than ε₂ in both, and no such range is 0.05 eV wide. Within that stretch it comes nearest at 3.53 eV, where ε is 3.8 + 9.3i across c and −6.2 + 12i along c.", "r²SCAN puts the filled d bands of Au too high, so any transitions from them begin too low, in a true metal by some tenths of an eV. These are the figures of the magnetic order that is given, and can change much with that order. The plasma energy and colour can be far off if the moments are false. Correlation, which makes the electrons of a narrow f band heavier, is left out, so the real plasma energies are probably lower. Its magnetic order, with its orbitals, has less symmetry than the structure, and so adds to any difference between polarisations. Domains, or warmth, would average that part out. r²SCAN misplaces the f levels of uranium, so the transitions from or to them are unreliable.", "The order of its spins splits polarisations that the structure makes alike, so its contrast between polarisations and any hyperbolic range may owe something to that order, and aren't given as values.", "The remaining notes are on the crystal's structure and ground state.", "The crystal's relaxation began in space group P-3m1 with 3 atoms in the primitive cell, and ended within 0.03 Å of the higher symmetry of space group P6/mmm.", "The ground state's moments on uranium are the spins alone, without the orbital moments that spin–orbit coupling brings. The real moments on uranium, and their order, may be quite different, and in many such metals they vanish.", "In its magnetic order, a distortion strains the crystal by up to 0.3%, which is averaged out in the structure that is given."]}, "run_times": {"this_property": ["r²SCAN single point with independent-particle optics (6 atoms, 640 k-points, 61 empty bands, k·p interpolation between the k-points, spin-polarised): 53 min on 16 vCPUs (AMD EPYC)."]}}